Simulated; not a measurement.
{"property": "binding of a point defect to a dislocation", "host": "SiC", "host_structure": "4H", "dislocation": "Frank partial of vacancy type", "burgers_vector": "1/4[0001], 2.52 Å long", "line": "⟨11-20⟩", "fault_plane": "(0001)", "core": "Si core", "form": "a bonding that a classical potential proposed, split or spread over 6 Å", "defect": "interstitial Li", "series": ["Interstitials at the Frank partial of vacancy type (Si core) in 4H-SiC, by defect", "Interstitial Li at the dislocations of 4H-SiC, by dislocation"], "definition": "The defect's energy in the perfect crystal less that at its best place found at the core, each over the same cell without it, so that a positive value means attraction. The defect is defined by the atoms added and removed, and may take any shape. The main value has the Fermi level at the middle of each method's own gap, and on each side the charge that HSE06 makes stable there, among those found. The cores' own bands keep their filling.", "cell": "A periodic cell of 720 atoms, 12.3 Å long along the line, has two straight dislocations of opposite sign, joined by a ribbon of Frank stacking fault. Each lies 16 Å from the nearest other, and the cell was strained to cancel its mean stress, except along the line. The two cores are chemically unlike. One dislocation takes the defect.", "method": "Plane-wave PAW DFT in our DFT code, at 0 K, with no vibrations or spin–orbit coupling. Every run has a cutoff of 330 eV (the middle of its fade, and below the program's default for many elements) and Gaussian smearing of 0.01 eV. r²SCAN relaxed the structures, at its own lattice. The values in HSE06 and a dielectric-dependent r²SCAN hybrid (15.1% exact exchange, which is 1/ε∞ in r²SCAN) are single points on those. Each supercell's energy follows our DFT code's search for lower electronic states, magnetic ones included. The reference is a perfect supercell of 768 atoms with the same length along the line. Forces are under 0.02 eV/Å, at the k-point (¼, ¼, ¼). Charged cells have Kumagai and Oba's correction, with r²SCAN's static permittivity (a mean of 10.0), and the two cells are aligned by the potential at the atoms farthest from the cores. A charge counts only where our own test finds its carriers bound to the defect, and not spread through the cell or along a core. A carrier that only a hybrid's own relaxation would trap is missed.", "search": "At the core the learned potential PET-MAD made 96 relaxations, from unlike hollows and other places and from random leaps. At each charge of the main search another learned potential relaxed 76 starts. In 232 more in all, the interstitial had changed places with a near atom. DFT relaxed 15 structures: the lowest of those, and at other charges its own lowest and some with a bond opened. The perfect crystal was searched likewise, with 6 in DFT.", "known_errors": "This kind of calculation missed its small check against measurements. In Si, r²SCAN binds neutral O 44% and neutral B 90% more strongly than measured, and neutral Au 53% more weakly, though measurements average over sites. A weaker check of sites, mostly against images of nitride alloys, passed with 9 of 10: in eight cases in GaN, AlN and diamond (four from one experiment) r²SCAN puts the solute on the observed side of the core, as its size alone would, and in GaN it picks the dislocation that gathers more Al, but not the one that gathers more Mg. Binding energies in other hosts, and the charge levels, are unchecked. In 15 repeats, a cell with 1.8 times the atoms changed r²SCAN's binding by 0.025 eV (3%) on average, and by up to 0.08 eV (20%) for a charged dopant in GaAs. In 5, a longer line changed it by 0.016 eV (1%) on average. In 29 random cases, two searches from different seeds, one twice as wide and neither with exchanges of atoms, gave main values within 0.05 eV in 25. For a vacancy and an interstitial in SiC they differed by 0.6 and 0.7 eV (19 and 66%). In 6 cases the energy at some charge differed by over 0.1 eV, so the other charges and the levels are less sure. On 67 bindings in 14 semiconductors, r²SCAN in VASP differed by 0.024 eV (2%) on average, and at most by 0.18 eV (43%), for Cu in InP. That leaves out five in which VASP ended in another spin state, and those in which it gave no value. In 58 tests of r²SCAN, PBEsol and RPBE on small cells, these settings gave forces within 0.5% of those at 600 eV with the default cores.", "doubts": ["Some of these results are doubtful; see the notes after them."], "charge": {"at_the_core": 1, "in_the_perfect_crystal": 1}, "binding_energy_eV": {"r²SCAN": 1.43, "HSE06": 1.38, "dielectric-dependent r²SCAN hybrid": 1.41}, "agreement": "All find attraction. They span 0.05 eV, or 4% of their mean size.", "second_code": {"about": "r²SCAN single points on the same structures and k-points, in VASP at 520 eV with its own PAW files and from the same starting moments, with the charge +1 on both sides.", "binding_eV": {"VASP": 1.44, "our DFT code": 1.43}}, "by_charge": {"+3": {"r²SCAN at the core": "3 C + 6 Si at 2.17–2.67 Å, 0.0 μB, but not stable while the clean core is neutral, so the core itself may hold these carriers", "r²SCAN in the perfect crystal": "leaves holes in a band"}, "+2": {"r²SCAN at the core": "3 C + 7 Si at 2.17–2.67 Å, 1.0 μB, but not stable while the clean core is neutral, so the core itself may hold these carriers", "r²SCAN in the perfect crystal": "not calculated"}, "+1": {"r²SCAN at the core": "3 C + 7 Si at 2.12–2.60 Å, 0.0 μB", "r²SCAN in the perfect crystal": "4 C + 6 Si at 1.89–2.27 Å, 0.0 μB", "binding_eV": {"r²SCAN": 1.43, "HSE06": 1.38}}, "0": {"r²SCAN at the core": "3 C + 7 Si at 2.15–2.58 Å, 1.0 μB", "r²SCAN in the perfect crystal": "leaves electrons in a band"}, "−1": {"r²SCAN at the core": "3 C + 7 Si at 2.17–2.57 Å, 0.0 μB, but not stable while the clean core is neutral, so the core itself may hold these carriers", "r²SCAN in the perfect crystal": "leaves electrons in a band"}, "−3": {"r²SCAN at the core": "leaves electrons in a band", "r²SCAN in the perfect crystal": "not calculated"}}, "charge_levels": {"about": "Transitions between the charges that count, in eV above the perfect crystal's valence edge, so with no shallow, hydrogen-like ones. HSE06 has only the charges that r²SCAN makes stable in or near its gap, at the core or in the crystal. The core's are given only within the window in which the clean core stays neutral, as judged by the clean array's bands and by opening a bond to trap two carriers.", "r²SCAN": {"crystal's_gap": 2.61, "in_the_perfect_crystal": "none found", "window": [0.57, 1.74], "at_the_core": "none found", "binding_eV_with_the_Fermi_level_at_the_window's_ends": [1.43, 1.43]}, "HSE06": {"crystal's_gap": 3.14, "in_the_perfect_crystal": "none found", "window": [0.59, 2.27], "at_the_core": {"+1/0": 2.23}, "binding_eV_with_the_Fermi_level_at_the_window's_ends": [1.38, 1.42]}}, "by_place": {"about": "r²SCAN's binding at each unlike place that it relaxed, with the charge +1 there and in the perfect crystal.", "columns": ["x from the core's middle (Å)", "y", "the clean site's volume (% over the crystal's)", "nearest atoms", "binding (eV)"], "rows": [[0.9, -0.7, 12.2, "3 C + 7 Si at 2.12–2.60 Å", 1.43], [0.8, -0.7, 11.3, "4 C + 7 Si at 2.12–2.62 Å", 1.37], [3.7, -0.6, 12.6, "4 C + 4 Si at 1.92–2.35 Å", 0.67]]}, "structures_in_r²SCAN": {"about": "Of the main states. Atoms are given in Å from the guest, with z along the line, and at the core y normal to (0001). The crystal's nearest neighbours are 1.89 Å apart. An interstitial's clean site is the six nearest atoms of the clean cell. A Löwdin charge depends on its basis, and suits only a comparison of the two places.", "clean_core": {"period_ang": 3.08, "in_6.16_ang_of_line": {"rings_of_3_4_5_or_7_atoms": {"5": 6, "7": 10}, "atoms_without_their_four_usual_neighbours": {"Si bonded to 3 C and 1 Si": 8}}, "shortest_and_longest_bonds_ang": {"Si–C": [1.82, 2.07], "Si–Si": [2.26, 2.51]}, "least_and_greatest_bond_angle_deg": [85, 136]}, "at_the_core": {"ang_from_the_core's_middle": 1.1, "side": "away from the extra half-plane (stretched)", "clean_site's_Voronoi_volume_percent_over_the_crystal's": 12.2, "electron's_potential_energy_at_the_clean_site_over_the_far_atoms'_eV": -0.27, "nearest_atoms": "3 C + 7 Si at 2.12–2.60 Å", "host_atoms_that_moved_over_0.3_bonds": 2, "Lowdin_charge_e": 0.76, "moment_added_to_the_cell_muB": 0.0, "charge_correction_eV": 0.08, "atoms": ["Li 0.00 0.00 0.00", "C -0.80 1.43 1.35", "C 2.03 0.80 0.04", "C 0.33 -2.21 0.02", "Si 2.10 -1.32 0.03", "Si -0.69 -1.86 -1.54", "Si -1.99 -0.07 1.55", "Si 1.15 1.61 1.57", "Si 1.15 1.72 -1.44", "Si -1.10 2.29 -0.34", "Si -0.68 -1.95 1.59", "Si -2.27 -0.02 -1.55", "C -3.08 -0.45 0.07", "C -2.28 1.79 -1.65"]}, "in_the_perfect_crystal": {"nearest_atoms": "4 C + 6 Si at 1.89–2.27 Å", "host_atoms_that_moved_over_0.3_bonds": 0, "Lowdin_charge_e": 0.79, "moment_added_to_the_cell_muB": 0.0, "charge_correction_eV": 0.08, "atoms": ["Li 0.00 0.00 0.00", "C 1.78 0.63 0.00", "C -0.89 0.63 -1.54", "C -0.89 0.63 1.54", "C 0.00 -1.89 0.00", "Si 0.92 1.31 -1.60", "Si 0.92 1.31 1.60", "Si -0.92 -1.31 1.60", "Si -0.92 -1.31 -1.60", "Si -1.85 1.31 0.00", "Si 1.85 -1.31 0.00"]}}, "notes_on_the_results": {"doubts": ["With the guest taken out again, the dislocation relaxed up to 0.34 eV below the clean cell in r²SCAN. In every method such a fall is taken off the binding of each state whose core has changed in that way, which for the main one is 0.34 eV in r²SCAN, 0.34 eV in HSE06 and 0.41 eV in the dielectric-dependent r²SCAN hybrid. A state that is only about halfway there is unsure by the whole fall, and a level includes any difference between its two charges' falls."]}, "run_times": ["r²SCAN relaxation of the host alone in the dipole's cell, with a search for lower electronic states, in our DFT code (720 atoms): 504 s on 16 vCPUs (AMD EPYC).", "a search of a defect's sites and shapes, with the learned potential PET-MAD, 2 runs (720 to 768 atoms): 311 to 469 s each on 16 vCPUs (Intel Xeon).", "r²SCAN relaxation of the defect in the dipole's cell, with a search for lower electronic states, in our DFT code, 14 runs (721 atoms): 27 to 232 s each on one H100.", "r²SCAN relaxation of the defect in the dipole's cell, with a search for lower electronic states, in our DFT code (721 atoms): 1,071 s on 16 vCPUs (AMD EPYC 9755).", "relaxations with a learned potential, and not DFT, 15 runs (721 to 769 atoms): 7 to 37 s each on one shared H100.", "r²SCAN relaxation of the host after the guest has left, in the dipole's cell, with a search for lower electronic states, in our DFT code, 5 runs (720 atoms): 25 to 39 s each on one H100.", "HSE06 single point of the defect in the dipole's cell, with a search for lower electronic states, in our DFT code, 3 runs (721 atoms): 43 to 45 s each on one H100.", "HSE06 single point of the host alone in the dipole's cell, with a search for lower electronic states, in our DFT code (720 atoms): 39 s on one H200.", "HSE06 single point of the host after the guest has left, in the dipole's cell, with a search for lower electronic states, in our DFT code (720 atoms): 42 s on one H100.", "HSE06 single point of the defect in the dipole's cell, with a search for lower electronic states, in our DFT code (721 atoms): 892 s on 32 vCPUs (AMD EPYC).", "r²SCAN relaxation of carriers that the clean core traps, in the dipole's cell, with a search for lower electronic states, in our DFT code, 2 runs (720 atoms): 547 to 781 s each on 16 vCPUs (AMD EPYC).", "HSE06 single point of carriers that the clean core traps, in the dipole's cell, with a search for lower electronic states, in our DFT code (720 atoms): 39 s on one H200.", "dielectric-dependent r²SCAN hybrid single point of the defect in the dipole's cell, with a search for lower electronic states, in our DFT code (721 atoms): 59 s on one H100.", "dielectric-dependent r²SCAN hybrid single point of the host alone in the dipole's cell, with a search for lower electronic states, in our DFT code (720 atoms): 57 s on one H200.", "dielectric-dependent r²SCAN hybrid single point of the host after the guest has left, in the dipole's cell, with a search for lower electronic states, in our DFT code (720 atoms): 57 s on one H100.", "r²SCAN relaxation of the host alone in the perfect supercell, with a search for lower electronic states, in our DFT code (768 atoms): 617 s on 16 vCPUs (AMD EPYC).", "r²SCAN relaxation of the defect in the perfect supercell, with a search for lower electronic states, in our DFT code, 6 runs (769 atoms): 25 to 54 s each on one H100.", "HSE06 single point of the defect in the perfect supercell, with a search for lower electronic states, in our DFT code (769 atoms): 48 s on one H100.", "HSE06 single point of the host alone in the perfect supercell, with a search for lower electronic states, in our DFT code (768 atoms): 44 s on one H200.", "dielectric-dependent r²SCAN hybrid single point of the defect in the perfect supercell, with a search for lower electronic states, in our DFT code (769 atoms): 66 s on one H100.", "dielectric-dependent r²SCAN hybrid single point of the host alone in the perfect supercell, with a search for lower electronic states, in our DFT code (768 atoms): 69 s on one H200."]}